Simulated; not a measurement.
{"series": "surface segregation, as the strain changes (dopant: C; crystal: Ge; face: (001)-2×1; cover: none; in a cell of four dimers)", "what_changes": "the strain", "about": "These values are gathered from the members' own records, and the series may have further members that aren't given here. A pair of members is compared in the methods that have both. The methods disagree on it if two put it in opposite orders, each by more than any stated margin, and it's otherwise too close to tell if one is within that margin. Signs are counted likewise. A percentage is null where the mean size is within the margin. Agreement between methods doesn't show that they're right.", "quantities": [{"quantity": "the segregation energy from a deep layer to the lowest site in the outermost layer of the atoms that it replaces, with any cover left in place, in eV", "methods_and_checks": ["Plane-wave PAW DFT on slabs in the DFT code, with no zero-point terms. The structures were relaxed with r²SCAN+rVV10, and any other method is a single point on those. This sort of step missed our check against measurements. Against 6 measured segregation enthalpies on Si(001) and Ge(001), r²SCAN+rVV10 was off by 0.29 eV on average (53% of their mean size), and too low in 4. On the same structures the error was 0.30 eV (53%) in HSE06-D3(BJ), 0.26 eV (47%) in rev-vdW-DF2, 0.28 eV (51%) in RPBE. Of 9 differences over 0.3 eV between those cases, r²SCAN+rVV10 had the right sign in 8, and was off by 0.39 eV (72%) on average. The references are all one laboratory's, from growth that may not have reached equilibrium, and no compound was checked. RPBE has no dispersion term, so can put a state that dispersion binds, as it does a large adsorbed molecule, far too high. The methods' agreement is therefore also counted without it. "], "members": [{"member": "strained by −3.0% in its plane", "note": "Its own record lists a doubt.", "r²SCAN+rVV10": -0.22, "HSE06-D3(BJ)": -0.17, "rev-vdW-DF2": 0.0, "RPBE": -0.02}, {"member": "none", "r²SCAN+rVV10": -0.51, "HSE06-D3(BJ)": -0.46, "rev-vdW-DF2": -0.28, "RPBE": -0.3}], "agreement": {"margin": 0.03, "all methods but RPBE": {"on_each_member's_sign": {"agree": 1, "disagree": 0, "too_close_to_tell": 1}, "on_each_pair's_order": {"agree": 1, "disagree": 0}}, "all methods": {"on_each_member's_sign": {"agree": 1, "disagree": 0, "too_close_to_tell": 1}, "on_each_pair's_order": {"agree": 1, "disagree": 0}}, "HSE06-D3(BJ) against r²SCAN+rVV10": {"on_each_member's_sign": {"agree": 2, "disagree": 0}, "on_each_pair's_order": {"agree": 1, "disagree": 0}, "mean_difference": 0.05, "mean_absolute_difference_as_percent_of_the_mean_size": 13.7, "mean_absolute_difference_in_changes_between_members_as_percent_of_their_mean_size": 0.0}, "rev-vdW-DF2 against r²SCAN+rVV10": {"on_each_member's_sign": {"agree": 1, "disagree": 0, "too_close_to_tell": 1}, "on_each_pair's_order": {"agree": 1, "disagree": 0}, "mean_difference": 0.225, "mean_absolute_difference_as_percent_of_the_mean_size": 61.6, "mean_absolute_difference_in_changes_between_members_as_percent_of_their_mean_size": 3.4}, "RPBE against r²SCAN+rVV10": {"on_each_member's_sign": {"agree": 1, "disagree": 0, "too_close_to_tell": 1}, "on_each_pair's_order": {"agree": 1, "disagree": 0}, "mean_difference": 0.205, "mean_absolute_difference_as_percent_of_the_mean_size": 56.2, "mean_absolute_difference_in_changes_between_members_as_percent_of_their_mean_size": 3.4}}}, {"quantity": "the segregation energy from a deep layer to the lowest site in the second outermost layer of the atoms that it replaces, with any cover left in place, in eV", "methods_and_checks": ["Plane-wave PAW DFT on slabs in the DFT code, with no zero-point terms. The structures were relaxed with r²SCAN+rVV10, and any other method is a single point on those. This sort of step missed our check against measurements. Against 6 measured segregation enthalpies on Si(001) and Ge(001), r²SCAN+rVV10 was off by 0.29 eV on average (53% of their mean size), and too low in 4. On the same structures the error was 0.30 eV (53%) in HSE06-D3(BJ), 0.26 eV (47%) in rev-vdW-DF2, 0.28 eV (51%) in RPBE. Of 9 differences over 0.3 eV between those cases, r²SCAN+rVV10 had the right sign in 8, and was off by 0.39 eV (72%) on average. The references are all one laboratory's, from growth that may not have reached equilibrium, and no compound was checked. RPBE has no dispersion term, so can put a state that dispersion binds, as it does a large adsorbed molecule, far too high. The methods' agreement is therefore also counted without it. "], "members": [{"member": "strained by −3.0% in its plane", "note": "Its own record lists a doubt.", "r²SCAN+rVV10": -0.34, "HSE06-D3(BJ)": -0.24, "rev-vdW-DF2": -0.38, "RPBE": -0.39}, {"member": "none", "r²SCAN+rVV10": -0.33, "HSE06-D3(BJ)": -0.25, "rev-vdW-DF2": -0.38, "RPBE": -0.39}], "agreement": {"margin": 0.03, "all methods but RPBE": {"on_each_member's_sign": {"agree": 2, "disagree": 0}, "on_each_pair's_order": {"agree": 0, "disagree": 0, "too_close_to_tell": 1}}, "all methods": {"on_each_member's_sign": {"agree": 2, "disagree": 0}, "on_each_pair's_order": {"agree": 0, "disagree": 0, "too_close_to_tell": 1}}, "HSE06-D3(BJ) against r²SCAN+rVV10": {"on_each_member's_sign": {"agree": 2, "disagree": 0}, "on_each_pair's_order": {"agree": 0, "disagree": 0, "too_close_to_tell": 1}, "mean_difference": 0.09, "mean_absolute_difference_as_percent_of_the_mean_size": 26.9, "mean_absolute_difference_in_changes_between_members_as_percent_of_their_mean_size": null}, "rev-vdW-DF2 against r²SCAN+rVV10": {"on_each_member's_sign": {"agree": 2, "disagree": 0}, "on_each_pair's_order": {"agree": 0, "disagree": 0, "too_close_to_tell": 1}, "mean_difference": -0.045, "mean_absolute_difference_as_percent_of_the_mean_size": 13.4, "mean_absolute_difference_in_changes_between_members_as_percent_of_their_mean_size": null}, "RPBE against r²SCAN+rVV10": {"on_each_member's_sign": {"agree": 2, "disagree": 0}, "on_each_pair's_order": {"agree": 0, "disagree": 0, "too_close_to_tell": 1}, "mean_difference": -0.055, "mean_absolute_difference_as_percent_of_the_mean_size": 16.4, "mean_absolute_difference_in_changes_between_members_as_percent_of_their_mean_size": null}}}]}